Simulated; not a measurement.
{"material": "amorphous SiO₂/largely crystalline HfO₂ with an oxide layer of 50% Ba and 50% Te", "family": "dipole layers between amorphous silica and largely crystalline hafnia", "design": {"dopant": "Te", "codopant": "Ba", "share": 50}, "added_cations_1e14_per_cm2": {"Ba": 3.63, "Te": 3.63}, "method": "Learned potentials made this structure. NEP89 quenched the two films, and PET-MAD relaxed them, and then, with every mass set to 25 u, melted the middle of the stack at 5000 K, held it at 3200 K for 4.5 ps, cooled it to 1400 K in 9 ps and then to 100 K, and relaxed it. r²SCAN at 500 eV (PAW, Γ point, dipole correction) then relaxed it for up to 12 steps, towards 0.12 eV/Å. Atoms tagged 0 stayed where the potentials put them, and those tagged 2 moved as one body. The undoped stacks' and crystalline oxides' values were calculated beforehand in the DFT code, with the same PAW files. A threshold shift is the vacuum step of a blank, which is the same stack with a layer of HfO₂, less this stack's.", "check_against_measurements": "This method missed its check: for six elements, differences between mean shifts were 0.32 V off, where 0.25 was allowed and predicting no change gives 0.44. That supports a large change's direction, and not its size. The other quantities are unchecked. No measured shift was compared for Ba. No measured shift was compared for Te.", "limits": "There is no silicon channel, gate metal or fixed charge, and the layer was put at the interface by hand. The potentials have no explicit long-range electrostatics. PET-MAD's energies favour large dipoles more than r²SCAN's do, so it probably exaggerates differences between layers. The slab's free faces can set its gap. The melt's height is fixed by an assumed volume for each oxide, which the added thickness mostly repeats.", "note": "This is one small glass. Its step scatters from glass to glass by 0.6 to 1.2 V, depending on the layer, so only the mean of many is a prediction. A state's shares are as the DFT code divides it among the atoms, and another division would give other shares.", "zero_of_the_shifts": "The blank only adds HfO₂ to HfO₂, which should shift nothing, yet its vacuum step lies 0.26 ± 0.05 V from that of the stack with no layer, for an unknown cause. So the zero of these shifts is unsure by about that much, and those from the blank were mostly more negative than the measured ones.", "threshold_shift_of_all_cells_V": {"mean": -1.042, "standard_error": 0.08, "cells": 127, "mean_from_the_stack_with_no_layer": -0.766}, "r2SCAN": {"vacuum_step_hafnia_less_silica_eV": 0.066, "slab_gap_eV": 3.759, "highest_filled_state_shares": {"O": 0.95, "Si": 0.0, "Hf": 0.05, "Ba": 0.0, "Te": 0.0}, "lowest_empty_state_shares": {"O": 0.47, "Si": 0.01, "Hf": 0.05, "Ba": 0.03, "Te": 0.44}, "threshold_shift_V": -1.48, "largest_force_left_eV_per_angstrom": 0.096, "dopants": {"Ba": {"effective_coordination_number": 6.37, "oxygen_bond_angstrom": 2.761, "share_of_its_oxygens_on_Si": 0.08, "share_of_its_oxygens_on_Hf": 0.83}, "Te": {"effective_coordination_number": 3.08, "oxygen_bond_angstrom": 1.886, "share_of_its_oxygens_on_Si": 0.0, "share_of_its_oxygens_on_Hf": 0.77}}, "Si_O_Si_bridges": 47, "oxygens_on_one_Si": 2, "O_O_bonds": 0}, "structure_from_the_learned_potentials": {"cell_angstrom": [10.5, 10.5, 30.0], "elements": "O O O O O Si Si O Si Si Si O Si Si O O O Si O Si Si O O Si Si Si O O O O O Si O O O O O O O O Si O O O Si O O O O O O O O Si O O O Si Si O Si Si Si O Si O Si O O O O O Hf O O O Hf O Hf O O O O O O O Hf O O O Hf Hf O O O O Hf O O O O O O Hf Hf O Hf O Hf O O Hf O O Hf Hf O O Hf O Hf O Hf O Hf O Hf O O Hf O Hf O O Hf O O O O O O O Hf Hf O Ba Te O O O Te O Ba Te O O O Ba Te O O O O Ba", "tags": "10101100000011110010110100110001001100111010000101011100101101001011011021122222121211221221222121211111111222211122211221121112221212122121121111111111111111111111", "positions_angstrom": [[9.913, 7.39, 10.701], [6.463, 9.793, 5.258], [8.326, 5.958, 12.215], [7.145, 3.904, 5.639], [3.218, 4.471, 12.52], [9.333, 0.785, 9.01], [5.062, 9.721, 6.096], [4.737, 3.018, 6.182], [2.286, 0.317, 6.175], [1.471, 7.931, 7.444], [6.609, 5.971, 8.531], [3.157, 4.156, 7.912], [2.185, 5.515, 11.779], [9.705, 5.893, 11.339], [1.252, 8.084, 9.009], [5.383, 2.746, 12.911], [5.326, 6.929, 8.156], [5.747, 4.28, 6.373], [2.645, 6.977, 12.209], [3.699, 2.698, 7.372], [0.3, 8.634, 10.152], [4.822, 3.697, 10.594], [3.79, 0.089, 5.539], [4.791, 4.082, 12.176], [8.681, 3.822, 6.206], [6.807, 9.943, 8.525], [9.882, 9.956, 9.828], [4.272, 8.102, 18.866], [4.597, 8.189, 5.986], [6.177, 4.528, 7.924], [0.676, 4.201, 8.55], [4.005, 2.381, 10.08], [8.748, 3.639, 7.826], [8.982, 10.395, 5.319], [0.574, 5.358, 12.084], [6.758, 6.02, 10.121], [1.889, 9.407, 6.887], [8.011, 6.479, 7.81], [9.754, 2.179, 9.755], [7.704, 0.728, 9.002], [2.144, 4.188, 9.164], [4.516, 2.015, 8.59], [9.154, 1.948, 14.723], [9.978, 0.842, 7.535], [9.97, 1.032, 5.919], [5.452, 10.163, 7.635], [8.366, 7.775, 5.496], [2.424, 2.804, 9.989], [2.732, 6.909, 7.192], [4.096, 8.963, 11.454], [0.962, 0.732, 5.311], [1.356, 9.159, 11.25], [2.239, 9.16, 13.503], [2.644, 8.582, 12.092], [9.45, 2.54, 5.56], [2.49, 1.681, 7.049], [6.451, 7.848, 12.057], [7.912, 9.303, 5.837], [5.712, 9.155, 11.408], [6.324, 9.236, 9.9], [9.066, 6.73, 6.55], [6.817, 6.298, 11.705], [4.341, 6.862, 6.847], [4.889, 5.607, 5.942], [4.933, 1.181, 12.617], [9.337, 5.275, 5.869], [9.737, 3.688, 9.099], [6.074, 0.014, 12.276], [0.046, 7.358, 6.881], [2.367, 5.424, 10.166], [9.331, 4.771, 10.218], [7.828, 9.237, 7.47], [9.601, 9.396, 23.202], [0.215, 2.255, 17.084], [4.087, 0.784, 13.882], [0.214, 0.646, 22.923], [6.933, 7.646, 24.293], [5.782, 2.396, 24.732], [4.342, 2.394, 23.213], [2.973, 9.387, 24.675], [4.27, 9.47, 21.134], [0.529, 5.896, 24.738], [9.827, 7.763, 13.751], [5.782, 5.899, 24.732], [4.252, 4.471, 18.91], [1.211, 3.884, 19.729], [6.934, 4.146, 24.298], [2.972, 5.891, 24.686], [6.22, 9.493, 17.675], [0.215, 4.144, 22.926], [9.599, 2.396, 23.205], [3.23, 7.678, 20.561], [2.936, 0.644, 22.727], [5.462, 4.144, 22.917], [2.973, 2.386, 24.691], [1.242, 6.334, 17.753], [9.6, 5.896, 23.201], [3.793, 2.472, 21.066], [0.53, 2.393, 24.742], [9.262, 2.283, 20.946], [7.109, 6.292, 19.553], [8.684, 9.414, 15.609], [4.592, 9.005, 15.42], [3.044, 4.316, 20.561], [8.308, 7.586, 20.553], [6.889, 4.067, 17.508], [8.291, 0.45, 20.565], [5.463, 7.642, 22.907], [4.345, 5.892, 23.212], [2.939, 7.632, 22.727], [8.221, 2.4, 24.67], [5.495, 9.972, 19.465], [3.844, 0.572, 19.061], [9.023, 6.505, 16.203], [1.682, 7.641, 24.312], [1.68, 4.141, 24.318], [8.19, 4.146, 22.713], [9.484, 9.337, 21.035], [4.926, 4.552, 17.108], [8.189, 0.65, 22.713], [6.93, 0.647, 24.296], [9.411, 7.275, 18.848], [10.255, 2.505, 19.138], [8.221, 9.397, 24.663], [3.01, 10.11, 15.059], [1.16, 1.193, 19.647], [2.663, 0.461, 20.643], [2.937, 4.134, 22.734], [0.531, 9.394, 24.74], [4.346, 9.392, 23.204], [9.553, 6.001, 21.112], [1.682, 0.642, 24.314], [5.027, 2.331, 17.209], [0.218, 7.647, 22.918], [7.943, 5.757, 17.804], [5.782, 9.396, 24.726], [8.222, 5.9, 24.665], [9.343, 4.408, 18.658], [8.192, 7.644, 22.711], [9.051, 0.841, 18.734], [1.898, 6.186, 20.459], [5.46, 0.646, 22.911], [0.217, 5.747, 19.467], [5.056, 8.0, 17.013], [1.202, 0.982, 14.613], [7.368, 1.184, 16.665], [3.193, 2.187, 17.676], [4.295, 5.869, 21.147], [6.199, 6.387, 16.815], [7.035, 9.166, 20.474], [1.888, 6.578, 16.033], [5.755, 5.342, 12.473], [0.367, 9.486, 18.109], [0.344, 2.559, 15.219], [3.732, 6.33, 16.467], [6.542, 1.154, 19.866], [2.694, 0.64, 16.74], [6.682, 3.81, 20.414], [8.353, 7.704, 14.878], [4.128, 1.225, 11.182], [3.143, 3.692, 16.341], [1.95, 8.459, 16.169], [1.878, 9.121, 20.251], [9.968, 10.248, 13.224]]}, "structure_after_r2SCAN": {"cell_angstrom": [10.5, 10.5, 30.0], "elements": "O O O O O Si Si O Si Si Si O Si Si O O O Si O Si Si O O Si Si Si O O O O O Si O O O O O O O O Si O O O Si O O O O O O O O Si O O O Si Si O Si Si Si O Si O Si O O O O O Hf O O O Hf O Hf O O O O O O O Hf O O O Hf Hf O O O O Hf O O O O O O Hf Hf O Hf O Hf O O Hf O O Hf Hf O O Hf O Hf O Hf O Hf O Hf O O Hf O Hf O O Hf O O O O O O O Hf Hf O Ba Te O O O Te O Ba Te O O O Ba Te O O O O Ba", "tags": "10101100000011110010110100110001001100111010000101011100101101001011011021122222121211221221222121211111111222211122211221121112221212122121121111111111111111111111", "positions_angstrom": [[10.005, 7.42, 10.742], [6.463, 9.793, 5.258], [8.391, 5.996, 12.227], [7.145, 3.904, 5.639], [3.27, 4.484, 12.502], [9.364, 0.783, 9.034], [5.062, 9.721, 6.096], [4.737, 3.018, 6.182], [2.286, 0.317, 6.175], [1.471, 7.931, 7.444], [6.609, 5.971, 8.531], [3.157, 4.156, 7.912], [2.229, 5.543, 11.792], [9.762, 5.918, 11.35], [1.289, 8.146, 9.019], [5.463, 2.77, 12.854], [5.326, 6.929, 8.156], [5.747, 4.28, 6.373], [2.686, 6.994, 12.257], [3.699, 2.698, 7.372], [0.396, 8.68, 10.23], [4.84, 3.719, 10.56], [3.79, 0.089, 5.539], [4.845, 4.103, 12.146], [8.681, 3.822, 6.206], [6.807, 9.943, 8.525], [9.974, 9.991, 9.853], [4.912, 8.398, 19.322], [4.597, 8.189, 5.986], [6.177, 4.528, 7.924], [0.676, 4.201, 8.55], [4.013, 2.394, 10.087], [8.748, 3.639, 7.826], [8.982, 10.395, 5.319], [0.621, 5.357, 12.09], [6.804, 6.043, 10.114], [1.889, 9.407, 6.887], [8.011, 6.479, 7.81], [9.758, 2.198, 9.752], [7.732, 0.705, 9.012], [2.146, 4.202, 9.171], [4.516, 2.015, 8.59], [9.749, 2.183, 15.151], [9.978, 0.842, 7.535], [9.97, 1.032, 5.919], [5.452, 10.163, 7.635], [8.366, 7.775, 5.496], [2.432, 2.818, 9.991], [2.732, 6.909, 7.192], [4.16, 8.964, 11.485], [0.962, 0.732, 5.311], [1.435, 9.171, 11.378], [2.542, 9.198, 13.677], [2.748, 8.605, 12.225], [9.45, 2.54, 5.56], [2.49, 1.681, 7.049], [6.525, 7.874, 12.052], [7.912, 9.303, 5.837], [5.77, 9.166, 11.407], [6.325, 9.211, 9.875], [9.066, 6.73, 6.55], [6.885, 6.329, 11.703], [4.341, 6.862, 6.847], [4.889, 5.607, 5.942], [5.021, 1.199, 12.6], [9.337, 5.275, 5.869], [9.736, 3.704, 9.106], [6.156, 0.059, 12.187], [0.046, 7.358, 6.881], [2.381, 5.445, 10.167], [9.361, 4.808, 10.215], [7.828, 9.237, 7.47], [10.292, 9.682, 23.718], [0.8, 2.401, 17.544], [4.283, 0.765, 13.91], [0.905, 0.932, 23.439], [7.623, 7.931, 24.809], [6.472, 2.681, 25.248], [5.033, 2.68, 23.729], [3.664, 9.673, 25.191], [4.996, 9.774, 21.62], [1.22, 6.182, 25.254], [10.057, 7.83, 13.951], [6.473, 6.185, 25.248], [4.89, 4.699, 19.412], [1.871, 4.148, 20.282], [7.624, 4.432, 24.814], [3.663, 6.176, 25.202], [6.794, 9.823, 18.057], [0.905, 4.43, 23.442], [10.289, 2.682, 23.721], [3.944, 7.97, 21.07], [3.627, 0.93, 23.244], [6.152, 4.43, 23.433], [3.664, 2.672, 25.207], [1.826, 6.507, 18.184], [10.291, 6.182, 23.717], [4.478, 2.744, 21.568], [1.22, 2.679, 25.258], [9.935, 2.554, 21.434], [7.807, 6.563, 20.078], [8.996, 9.583, 15.776], [5.048, 9.081, 15.747], [3.72, 4.598, 21.078], [9.004, 7.864, 21.073], [7.568, 4.388, 18.03], [8.949, 0.714, 21.08], [6.154, 7.928, 23.423], [5.035, 6.178, 23.728], [3.63, 7.918, 23.243], [8.911, 2.685, 25.186], [6.163, 10.256, 19.905], [4.489, 0.84, 19.483], [9.575, 6.826, 16.615], [2.372, 7.927, 24.828], [2.37, 4.427, 24.834], [8.88, 4.432, 23.23], [10.16, 9.617, 21.541], [5.6, 4.849, 17.633], [8.88, 0.936, 23.229], [7.621, 0.932, 24.812], [10.101, 7.546, 19.352], [10.936, 2.762, 19.656], [8.911, 9.682, 25.179], [3.444, 10.127, 15.316], [1.861, 1.476, 20.147], [3.383, 0.78, 21.139], [3.628, 4.419, 23.25], [1.221, 9.679, 25.256], [5.037, 9.678, 23.72], [10.257, 6.281, 21.623], [2.372, 0.928, 24.83], [5.763, 2.645, 17.699], [0.908, 7.932, 23.434], [8.621, 6.068, 18.313], [6.472, 9.682, 25.242], [8.912, 6.185, 25.181], [10.017, 4.665, 19.138], [8.882, 7.929, 23.227], [9.75, 1.07, 19.263], [2.61, 6.492, 20.865], [6.15, 0.932, 23.427], [0.887, 5.99, 19.984], [5.654, 8.306, 17.446], [1.573, 0.825, 15.262], [8.072, 1.488, 17.204], [3.92, 2.389, 17.978], [4.977, 6.148, 21.656], [6.84, 6.72, 17.367], [7.727, 9.428, 20.871], [2.519, 6.713, 16.503], [5.808, 5.363, 12.436], [1.081, 9.72, 18.706], [0.972, 2.571, 15.684], [4.339, 6.598, 17.027], [7.216, 1.422, 20.325], [3.68, 0.91, 16.856], [7.363, 4.092, 20.93], [8.724, 7.809, 15.225], [4.134, 1.257, 11.208], [3.895, 3.964, 16.743], [2.424, 8.598, 16.517], [2.595, 9.42, 20.787], [10.394, 10.33, 13.626]]}, "run_times": ["melt and quench of 2 cells with the learned potential PET-MAD, 64 runs (164 atoms): 2,436 to 5,922 s each on 4 vCPUs (AMD EPYC, Intel Xeon).", "r²SCAN relaxation, 127 runs (164 atoms): 134 to 1,048 s each on 16 vCPUs (AMD EPYC, Intel Xeon).", "HSE06 single point, 4 runs (164 atoms): 400 to 877 s each on 16 vCPUs (AMD EPYC, Intel Xeon)."]}